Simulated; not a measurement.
{"formula": "Na3YbAt6", "space_group": "C2", "property": "altermagnetism and spin splitting", "method": {"name": "r²SCAN+rVV10", "program": "dft", "known_error": "Its classing of a given order agreed with a second analysis for all 137 antiferromagnets in our tests, so it is as sure as the calculated order and structure."}, "notes": ["These values belong to the calculated collinear order, which may well not be the real one, and another order would have others.", "In the calculated order, spins are opposed in all of the Yb–Yb pairs at 7.74 Å and in none at 7.94 Å. The real crystal's pattern can be another.", "The values leave out spin–orbit coupling.", "The remaining notes are on the crystal's structure and ground state.", "Nearly all the compounds of At from which the hull is built are copies of like elements' compounds, so a missing competing phase is likelier than usual.", "r²SCAN binds trivalent Yb too weakly, by about 0.6 eV for each Yb atom beyond its usual error, and divalent YbCl₂ by 0.4, in our tests against measurement. It also puts Yb's filled 4f levels too high, which narrows the gap of a compound of divalent Yb or closes it. Spin–orbit coupling, left out unless a result names it, is strong in At. In our r²SCAN tests it raised four astatides' formation energies by 0.2 eV per At atom, lowered KAtF₄'s by as much, and narrowed the astatides' gaps by up to 0.9 eV.", "r²SCAN+rVV10 can give a metal moments that are too large, or that the real one lacks, and can choose the wrong order."], "caution": "The crystal's structure or ground state is in some doubt; see the notes after the results.", "values": {"is_altermagnet": false, "largest_spin_moment_within_a_sphere_μB": 0.58}, "structure": {"cell": {"a": 7.941, "b": 13.81, "c": 7.739, "beta": 110.75}, "sites": [["Na", "2a", 0, 0, 0], ["Na", "2a", 0, 0.3406, 0], ["Na", "2b", 0, 0.8403, 0.5], ["Yb", "2a", 0, 0.6719, 0], ["At", "4c", 0.2394, 0.6689, 0.7538], ["At", "4c", 0.2515, 0.8303, 0.2538], ["At", "4c", 0.2458, 0.5131, 0.2555]], "relaxed_in": "r²SCAN+rVV10", "starting_structure": "a guess, made by putting other elements into another crystal's structure, with its cell estimated from like compounds, by learned potentials and a fit to DFT's volumes"}, "ground_state": {"method": "r²SCAN+rVV10", "program": "dft", "energy_above_hull_meV_per_atom": 25, "magnetic_order": "antiferromagnetic"}, "notes_on_the_results": {"notes": ["It isn't an altermagnet, since a translation takes one spin's atoms to the other's, which makes the two spins' bands the same at every k-point. None of the orders that were searched is one.", "The remaining notes are on the crystal's structure and ground state.", "One compound that might be among its lowest competing phases, Yb₆At₁₃ (structure by analogy, space group P-1, with 38 atoms in its primitive cell), went uncalculated, so the energy above the hull may be too low.", "Spin–orbit coupling takes the ground state's density of states at the Fermi level from 0.41 to 0.66 per eV per atom. So large a change may come from a sharp peak, and is then unreliable.", "Spin–orbit coupling takes the ground state's largest spin moment from 0.58 to 0.38 μB."]}}